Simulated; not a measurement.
{"formula": "LaO(NO3)", "space_group": "Pmmn", "property": "Bader charges", "method": {"name": "r²SCAN, with Bader's analysis of the density", "program": "our DFT code", "known_error": "In our tests on over 100 crystals, our DFT code's and VASP's mean charges of an element differed by 0.01 e in the median, and by about 0.3 e at most, in perchlorates, where our DFT code's match a calculation with all the electrons."}, "notes": ["Sites are numbered by element in the order of the structure's list, and are given only where an element's atoms differ by 0.05 e or more.", "A Bader charge is not an oxidation state: in a salt it's usually smaller, and in an alloy it also counts how the atoms share the space.", "Our own script averages the atoms' charges, and gives any maximum of the density on a bond between two like atoms of a non-metal or metalloid to those atoms.", "The remaining notes are on the crystal's structure and ground state.", "The gap in r²SCAN is typically 20 to 30% too narrow, by our tests."], "caution": "The crystal's structure or ground state is in some doubt; see the notes after the results.", "structure": {"origin_choice": 2, "cell": {"a": 4.025, "b": 4.77, "c": 8.069}, "sites": [["La", "2a", 0.25, 0.25, 0.1307], ["N", "2a", 0.25, 0.25, 0.6308], ["O", "2a", 0.25, 0.25, 0.4794], ["O", "2b", 0.25, 0.75, 0.0272], ["O", "4e", 0.25, 0.024, 0.7115]], "relaxed_in": "r²SCAN", "starting_structure": "a calculated one from the Materials Project"}, "values": {"mean_charges_e": {"La": 2.21, "N": 0.93, "O": -0.79}, "charges_of_unlike_sites_e": {"O1": -0.52, "O2": -1.35, "O3": -0.64}, "mean_basin_volumes_Å3": {"La": 18.4, "N": 6.0, "O": 13.2}}, "ground_state": {"method": "r²SCAN", "program": "our DFT code", "energy_above_hull_meV_per_atom": 40, "magnetic_order": "none"}, "notes_on_the_results": {"notes": ["The remaining notes are on the crystal's structure and ground state.", "The crystal lies 40 meV per atom above another structure of this formula, one built by analogy with a form of YNO₄, in space group Pcca."]}, "run_times": {"this_property": ["Our DFT code, r²SCAN single point with Bader charges (12 atoms, 252 k-points): 15 s on 4 vCPUs (AMD EPYC)."]}}